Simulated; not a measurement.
{"formula": "Cs2Np2O7", "space_group": "C2/m", "property": "relaxed structure and formation energy", "method": {"name": "r²SCAN+U (U = 1 eV on Np)", "program": "dft", "known_error": "On 18 oxides and halides of Np and Pu in our tests, each left out of the fit of its elements' energies, it missed measured formation enthalpies by 0.04 eV per atom on average, but, partly against estimated enthalpies, it put some halides 0.05 to 0.27 too low."}, "notes": ["A learned potential took the relaxation's first steps, and DFT finished it. No distortion of lower symmetry was looked for, except any that an order of spins or orbitals brings, so the crystal may be unstable against one.", "The values with spin–orbit coupling rest on a further run, with no atom moved and the spins started along c. All the others leave it out.", "The hull is built from a list of measured and predicted phases of these elements, in the same method. Most of those were relaxed by a learned potential and then loosely by DFT, which in a few left the potential's cell as it was.", "The energies of the metals with a U, and of O₂, F₂ and Cl₂, each have a shift that is fitted to measured formation enthalpies.", "A label such as O1 counts that element's sites, in the structure's order.", "The formation energy is relative to bcc Cs, Np's fitted energy and O₂'s fitted energy.", "The moments on neptunium are the spins alone, without the orbital moment, which opposes the spin and is usually as large or larger. The real moments on neptunium, and their order, may be quite different, or they may vanish.", "Neptunium has no stable isotope, so this crystal is radioactive.", "The formation energy isn't corrected for spin–orbit coupling.", "In our tests on NpO₂ and PuO₂, the gap in r²SCAN+U was 0.9 to 1.4 eV too narrow (against the measured gaps in McCleskey et al., J. Appl. Phys. 113, 013515, 2013).", "With spin–orbit coupling a gap in r²SCAN+U is usually too narrow, so it needn't be nearer the real one than the gap without.", "r²SCAN+U can choose the wrong magnetic order, or give one to a crystal that really has none."], "caution": "Some of these results are doubtful; see the notes after them.", "structure": {"cell": {"a": 14.333, "b": 4.38, "c": 7.437, "beta": 113.66}, "sites": [["Cs", "4i", 0.4011, 0, 0.599], ["Np", "4i", 0.149, 0, 0.9914], ["O", "2a", 0, 0, 0], ["O", "4i", 0.0927, 0, 0.7237], ["O", "4i", 0.2036, 0, 0.2588], ["O", "4i", 0.3112, 0, 0.0032]], "relaxed_in": "r²SCAN+U (U = 1 eV on Np)", "before_relaxation": {"source": "a guess, made by putting other elements into another crystal's structure, and relaxing or resizing it with learned potentials", "space_group": "C2/m", "cell": {"a": 14.284, "b": 4.312, "c": 7.581, "beta": 113.03}, "sites": [["Cs", "4i", 0.3997, 0, 0.5948], ["Np", "4i", 0.1487, 0, 0.9921], ["O", "2a", 0, 0, 0], ["O", "4i", 0.0923, 0, 0.7281], ["O", "4i", 0.2024, 0, 0.2561], ["O", "4i", 0.3109, 0, 0.0026]]}}, "values": {"formation_energy_eV_per_atom": -2.774, "energy_above_hull_meV_per_atom": 0, "band_gap_eV": 1.76, "gap_is_direct": true, "least_direct_gap_eV": 1.76, "density_g_per_cm3": 6.62, "volume_Å3_per_atom": 19.44, "magnetic_order": "antiferromagnetic", "kind_of_order_is_decided_in_this_method": true, "net_moment_μB_per_formula_unit": 0.0, "band_gap_with_spin_orbit_eV": 1.21, "dimensions_of_bonding": 3, "is_polar": false, "nearest_neighbours_Å": {"Np–O": 1.82, "Cs–O": 2.94}, "neighbours": {"Cs": "9 O at 2.94 to 3.51 Å [1 more O at 3.72 Å]", "Np": "6 O (2 at 1.82 and 4 at 2.16 to 2.29 Å, the nearest two 179° apart) [NpO₆ octahedron, uneven bonds, angles 76 to 104°]", "O1": "2 Np at 2.16 Å (180° apart) and 4 Cs at 3.51 Å", "O2": "1 Np at 1.82 Å and 4 Cs (2 at 3.28 and 2 at 3.34 Å)", "O3": "1 Np at 1.82 Å and 3 Cs (1 at 2.94 and 2 at 3.07 Å)", "O4": "3 Np (2 at 2.26 and 1 at 2.29 Å)"}, "shortest_distances_of_other_pairs_Å": {"Np–Np": 3.59, "Cs–Cs": 3.68}, "lowest_mixture_of_other_formulas": [{"formula": "CsNp2O6", "space_group": "C2/m", "share_of_atoms": 0.409, "formation_energy_eV_per_atom": -2.948, "structure_is_by_analogy": true}, {"formula": "Cs2NpO4", "space_group": "I4/mmm", "share_of_atoms": 0.318, "formation_energy_eV_per_atom": -2.649, "structure_is_from": "the Materials Project"}, {"formula": "CsNpO4", "space_group": "P2_1/c", "share_of_atoms": 0.273, "formation_energy_eV_per_atom": -2.544, "structure_is_by_analogy": true}], "energy_above_that_mixture_meV_per_atom": -31}, "notes_on_the_results": {"notes": ["Through its 6 O, Np shares edges with 2 Np, and corners with 3 Np (Np–O–Np 152 to 180°). That count leaves out Cs.", "Another structure of this formula, one built by analogy with a form of Rb₂W₂O₇, in space group Pbam, lies 6 meV per atom above the crystal.", "The relaxed crystal is itself among the listed phases, one built by analogy with a form of Cs₂U₂O₇.", "Occupations of the f shells' natural orbitals, out of 1 for each spin, with U = 1 eV on Np: Np, majority 1.00, 0.58, 0.27, 0.25, 0.15, 0.13, 0.08 and minority 0.53, 0.23, 0.22, 0.12, 0.10, 0.08, 0.01. These 5f orbitals are found without spin–orbit coupling, which would mix them, so the real states are combinations of them.", "The electrons with a U may settle in several states, and this is the lowest that a search found in this cell.", "The band gap is direct, at Γ. The conduction bands are as low at the zone-boundary point k = (0, 0, 0.5), to within 0.01 eV. Here k is in the reciprocal axes of the conventional cell."]}, "run_times": {"relaxation_and_ground_state": ["The learned potential PET-OMat, first guess at the structure, which DFT may not use (11 atoms): 8 s on 4 vCPUs (Intel Xeon).", "r²SCAN+U single point, 16 runs: from 18 s (11 atoms, 24 k-points, spin-polarised, light settings) to 78 s (22 atoms, 25 k-points, spin-polarised, light settings) on 4 vCPUs, summing to 10 min.", "r²SCAN+U single point, 7 runs (spin-polarised): from 13 s (22 atoms, 18 k-points, light settings) to 38 s (11 atoms, 200 k-points) on 16 vCPUs, summing to 2.6 min.", "r²SCAN+U search for the lowest filling of the orbitals, 2 runs (11 atoms, 16 k-points, spin-polarised, light settings): 16 to 30 s each on 4 vCPUs.", "r²SCAN+U relaxation (11 atoms, 48 k-points, spin-polarised, 6 steps): 35 s on 16 vCPUs (AMD EPYC).", "r²SCAN+U single point with band energies, 2 runs (11 atoms, 200 k-points, spin-polarised): 54 s (bands at 32 k-points) and 1.9 min (bands at 111 k-points) on 16 vCPUs (Intel Xeon).", "r²SCAN+U single point with band energies (11 atoms, 36 k-points, bands at 12 k-points, spin-polarised): 71 s on 4 vCPUs (Intel Xeon).", "r²SCAN+U+SOC single point with band energies, 2 runs (11 atoms, 36 k-points): 69 s (bands at 12 k-points) and 9.5 min (with a search for the band edges over many further k-points) on 16 vCPUs.", "Together these used 5.3 vCPU-hours."]}}